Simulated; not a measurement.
{"formula": "Bi3Se3S", "space_group": "P2_1/m", "property": "relaxed structure and formation energy", "method": {"name": "r²SCAN+rVV10", "program": "dft", "known_error": "On compounds with a large volume per atom in our tests, it missed measured formation enthalpies by 0.06 eV per atom and volumes by 1.7% on average. Its competing phases and elements may have used any of our builds. Put on one zero, their energies agreed within 0.13 meV per atom in nine of ten, but about one magnetic run in fifty ended in another state."}, "notes": ["DFT took every step of the relaxation. No distortion of lower symmetry was looked for, except any that an order of spins or orbitals brings, so the crystal may be unstable against one.", "The values with spin–orbit coupling rest on a further run, with no atom moved. All the others leave it out. In our tests on four compounds of Pb, formation energies lay 0.12 eV per atom below measured enthalpies on average without the coupling, and 0.03 below with it.", "The hull is built from a list of measured and predicted phases of these elements, in the same method. Most of those were relaxed by a learned potential and then loosely by DFT, which in a few left the potential's cell as it was.", "Without spin–orbit coupling, which lowers free atoms of Tl, Pb, Bi and Po, the cohesive energy is too high.", "The states at the Fermi level are averaged over about 0.1 eV.", "A label such as Bi1 counts that element's sites, in the structure's order.", "The formation energy is relative to rhombohedral Bi, trigonal Se and orthorhombic S₈.", "Our list of phases has no other structure of this formula, so none was compared."], "caution": "Some of these results are doubtful; see the notes after them.", "values": {"formation_energy_eV_per_atom": -0.322, "energy_above_hull_meV_per_atom": 101, "cohesive_energy_eV_per_atom": 3.01, "band_gap_eV": 0.0, "states_at_fermi_level_per_eV_per_atom": 0.37, "unenhanced_sommerfeld_coefficient_mJ_per_K2_per_mol_of_atoms": 0.88, "density_g_per_cm3": 7.49, "volume_Å3_per_atom": 28.38, "magnetic_order": "none", "formation_energy_with_spin_orbit_eV_per_atom": -0.255, "band_gap_with_spin_orbit_eV": 0.0, "states_at_fermi_level_with_spin_orbit_per_eV_per_atom": 0.32, "dimensions_of_bonding": 3, "is_polar": false, "nearest_neighbours_Å": {"Bi–Se": 2.69, "Bi–S": 2.85}, "neighbours": {"Bi1": "3 Se (1 at 2.69 and 2 at 2.91 Å) and 2 S at 3.02 Å [BiSe₃S₂ square pyramid; 1 more S at 3.47 Å]", "Bi2": "1 S at 2.85 Å and 6 Se at 2.93 to 3.29 Å", "Bi3": "4 Se (1 at 2.76, 2 at 3.04 and 1 at 3.08 Å) and 2 S at 2.85 Å [BiSe₄S₂ octahedron, uneven bonds, angles 84 to 100°]", "Se1": "4 Bi (1 at 2.69, 2 at 3.00 and 1 at 3.29 Å)", "Se2": "4 Bi (1 at 2.76, 2 at 2.93 and 1 at 3.16 Å)", "Se3": "5 Bi (2 at 2.91, 2 at 3.04 and 1 at 3.08 Å)", "S": "5 Bi (3 at 2.85 and 2 at 3.02 Å)"}, "shortest_distances_of_other_pairs_Å": {"Bi–Bi": 3.88}, "lowest_mixture_of_other_formulas": [{"formula": "Bi2Se2S", "space_group": "R-3m", "share_of_atoms": 0.714, "formation_energy_eV_per_atom": -0.445, "structure_is_by_analogy": true}, {"formula": "Bi2Se3", "space_group": "R-3m", "share_of_atoms": 0.238, "formation_energy_eV_per_atom": -0.439, "structure_is_from": "the Materials Project"}, {"formula": "Bi", "share_of_atoms": 0.048}], "energy_above_that_mixture_meV_per_atom": 101, "lower_form_from_a_second_start": {"space_group": "P2_1/m", "cell": {"a": 9.22, "b": 4.076, "c": 11.14, "beta": 74.62}, "sites": [["Bi", "2e", 0.0225, 0.25, 0.1677], ["Bi", "2e", 0.3258, 0.25, 0.6076], ["Bi", "2e", 0.6082, 0.25, 0.0646], ["Se", "2e", -0.1055, 0.25, 0.4149], ["Se", "2e", 0.4634, 0.25, 0.3488], ["Se", "2e", 0.7651, 0.25, 0.8172], ["S", "2e", 0.1942, 0.25, 0.8813]]}}, "structure": {"cell": {"a": 7.883, "b": 4.38, "c": 11.568, "beta": 84.09}, "sites": [["Bi", "2e", 0.0606, 0.25, 0.1376], ["Bi", "2e", 0.2425, 0.25, 0.5963], ["Bi", "2e", 0.569, 0.25, 0.1375], ["Se", "2e", 0.0186, 0.25, 0.3715], ["Se", "2e", 0.5171, 0.25, 0.3773], ["Se", "2e", 0.6953, 0.25, 0.877], ["S", "2e", 0.204, 0.25, 0.8439]], "relaxed_in": "r²SCAN+rVV10", "before_relaxation": {"source": "a calculated one from the Alexandria database", "space_group": "P2_1/m", "cell": {"a": 8.814, "b": 4.074, "c": 11.754, "beta": 91.41}, "sites": [["Bi", "2e", 0.096, 0.25, 0.1187], ["Bi", "2e", 0.1604, 0.25, 0.6134], ["Bi", "2e", 0.5974, 0.25, 0.1476], ["Se", "2e", 0.0845, 0.25, 0.3579], ["Se", "2e", 0.6027, 0.25, 0.3837], ["Se", "2e", 0.6613, 0.25, 0.8836], ["S", "2e", 0.1715, 0.25, 0.8542]]}}, "notes_on_the_results": {"notes": ["The crystal's relaxation moved far from the starting structure.", "Through its 3 Se and 2 S, Bi1 shares edges with 6 Bi, and corners with 7 Bi (Bi–Se/S–Bi 102 to 173°). Through its 6 Se and 1 S, Bi2 shares edges with 10 Bi, and corners with 2 Bi. Through its 4 Se and 2 S, Bi3 shares edges with 8 Bi, and corners with 7 Bi (Bi–Se/S–Bi 102 to 173°).", "Started from a learned potential's guess instead, DFT relaxes the crystal into another form, with space group P2_1/m and 28.84 Å³ per atom, which is 4 meV per atom lower.", "Neighbours in that form: Bi1 has 3 Se (1 at 2.69 and 2 at 2.86 Å) and 3 S (2 at 3.00 and 1 at 3.16 Å). Bi2 has 5 Se (1 at 2.83, 2 at 2.93 and 2 at 2.94 Å) and 1 S at 2.97 Å [BiSe₅S octahedron, angles 86 to 93°]. Bi3 has 2 Se at 2.75 and 3.09 Å and 2 S at 2.90 Å [BiSe₂S₂, all to one side, with angles of 85, 89, 91 and 174°]. Se1 has 3 Bi (1 at 2.69 and 2 at 2.93 Å). Se2 has 4 Bi (1 at 2.83, 2 at 2.94 and 1 at 3.09 Å). Se3 has 3 Bi (1 at 2.75 and 2 at 2.86 Å). S has 6 Bi at 2.90 to 3.16 Å. The shortest Bi–Bi distance is 3.43 Å.", "In that form the strongest bonds, judged by their lengths, form layers, and the shortest contact between those is Bi–Bi at 3.43 Å.", "The other values and the later notes are of the crystal, and not of that form.", "No moments survive from a start with parallel spins."]}, "run_times": {"relaxation_and_ground_state": ["The learned potential PET-MAD, first guess at the structure, which DFT may not use (14 atoms): 14 s on 4 vCPUs (AMD EPYC).", "r²SCAN+rVV10 single point, 11 runs: from 15 s (14 atoms, 100 k-points, light settings) to 1.7 min (28 atoms, 36 k-points, spin-polarised, light settings) on 4 vCPUs, summing to 5.9 min.", "r²SCAN+rVV10 single point, 2 runs (28 atoms, spin-polarised, light settings): 22 s (36 k-points) and 25 s (50 k-points) on 16 vCPUs (AMD EPYC).", "r²SCAN+rVV10 single point (28 atoms, 48 k-points, spin-polarised, light settings): 3 s on one H100 GPU.", "r²SCAN+rVV10 relaxation, 3 runs (14 atoms): from 7 s (100 k-points, 14 steps) to 7 s (216 k-points, 13 steps) on one H100 GPU, summing to 21 s.", "r²SCAN+rVV10 relaxation, 3 runs (14 atoms): from 21 s (100 k-points, 6 steps) to 2.2 min (240 k-points, 15 steps) on 16 vCPUs, summing to 3.0 min.", "r²SCAN+rVV10 relaxation, 2 runs (14 atoms): 69 s (48 k-points, 8 steps) and 2.5 min (40 k-points, 21 steps) on 4 vCPUs.", "r²SCAN+rVV10 single point with band energies (14 atoms, 120 k-points, bands at 198 k-points): 17 s on 16 vCPUs (AMD EPYC).", "r²SCAN+rVV10 single point with density of states (14 atoms, 70 k-points, 560-point k-mesh for the density of states): 32 s on 16 vCPUs (Intel Xeon).", "r²SCAN+rVV10+SOC single point with density of states (14 atoms, 70 k-points, 560-point k-mesh for the density of states): 5 s on one H100 GPU.", "Together these used 1.9 vCPU-hours and 30 s of an H100."]}}